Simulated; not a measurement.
{"formula": "Li5Fe5Si7O24", "space_group": "P1", "property": "band gap", "method": {"name": "HSE06, without phonons or spin–orbit coupling", "program": "dft", "known_error": "In our tests on 44 magnetic insulators of 3d metals, HSE06 missed the measured gap, mostly an edge of absorption, by 0.7 eV on average, and was usually too wide."}, "notes": ["The least direct gap is taken within one spin.", "Excitations within a partly filled d shell can absorb light far below this gap.", "Coordinates of k are in the reciprocal axes of the conventional cell.", "The remaining notes are on the crystal's structure and ground state.", "r²SCAN+U can choose the wrong magnetic order, or give one to a crystal that really has none."], "caution": "The crystal's structure or ground state is in some doubt; see the notes after the results.", "structure": {"cell": {"a": 7.705, "b": 7.788, "c": 9.352, "alpha": 88.24, "beta": 89.58, "gamma": 89.2}, "sites": [["Li", "1a", 0, 0, 0], ["Li", "1a", 0.0939, 0.6732, 0.7279], ["Li", "1a", 0.302, 0.2614, 0.2687], ["Li", "1a", 0.5035, 0.5098, 0.2642], ["Li", "1a", 0.7858, 0.2366, 0.9842], ["Fe", "1a", 0.1008, 0.1074, 0.73], ["Fe", "1a", 0.3841, 0.1835, -0.0046], ["Fe", "1a", 0.6046, 0.3949, 0.5242], ["Fe", "1a", 0.8814, 0.3221, 0.254], ["Fe", "1a", 0.9588, 0.616, 0.9909], ["Si", "1a", 0.1315, 0.8198, 0.4718], ["Si", "1a", 0.1828, 0.4128, 0.4893], ["Si", "1a", 0.3708, 0.5964, 0.0104], ["Si", "1a", 0.4353, 0.8792, 0.2497], ["Si", "1a", 0.6553, 0.6868, 0.7729], ["Si", "1a", 0.6839, 0.0848, 0.7562], ["Si", "1a", 0.8361, 0.9052, 0.2418], ["O", "1a", 0.0858, 0.322, 0.3589], ["O", "1a", 0.1212, 0.6135, 0.5113], ["O", "1a", 0.1255, 0.9046, 0.6261], ["O", "1a", 0.1535, 0.3166, 0.6414], ["O", "1a", 0.1943, 0.6365, 0.9241], ["O", "1a", 0.2041, 0.0897, 0.9066], ["O", "1a", 0.3134, 0.8608, 0.3907], ["O", "1a", 0.3817, 0.4033, 0.4293], ["O", "1a", 0.3754, 0.4041, 0.0864], ["O", "1a", 0.3951, 0.0634, 0.1753], ["O", "1a", 0.3894, 0.7148, 0.1529], ["O", "1a", 0.5432, 0.6266, 0.9153], ["O", "1a", 0.5799, 0.185, 0.8826], ["O", "1a", 0.5963, 0.5806, 0.6397], ["O", "1a", 0.6157, 0.8904, 0.7456], ["O", "1a", 0.6392, 0.8541, 0.2901], ["O", "1a", 0.6713, 0.1847, 0.6048], ["O", "1a", 0.7105, 0.432, 0.3488], ["O", "1a", 0.8417, 0.1006, 0.1766], ["O", "1a", 0.8598, 0.6563, 0.8097], ["O", "1a", 0.8798, 0.0887, 0.8237], ["O", "1a", 0.9028, 0.4125, 0.0707], ["O", "1a", 0.9123, 0.7993, 0.1089], ["O", "1a", 0.9647, 0.8784, 0.3775]], "relaxed_in": "r²SCAN+U (U = 2.5 eV on Fe)", "starting_structure": "a calculated one from the Alexandria database"}, "values": {"band_gap_eV": 4.17, "gap_type": "indirect, but nearly direct", "valence_top_at": "zone-boundary point k = (0.5, 0.5, 0)", "conduction_bottom_at": "Γ", "least_direct_gap_eV": 4.18, "least_direct_gap_at": "zone-boundary point k = (0.5, 0.5, 0)", "sizes_of_the_largest_moments_within_atomic_spheres_μB": {"Fe": 3.82, "O": 0.14}}, "ground_state": {"method": "r²SCAN+U", "program": "dft", "energy_above_hull_meV_per_atom": 88, "band_gap_eV": 3.02, "magnetic_order": "ferrimagnetic", "kind_of_order_is_decided_in_this_method": false}, "notes_on_the_results": {"notes": ["Both edges belong to the majority spin.", "The remaining notes are on the crystal's structure and ground state.", "The crystal's relaxation moved far from the starting structure.", "The magnetic order is undecided, since the lowest states are too close to rank with confidence."]}, "run_times": {"this_property": ["HSE06 single point with band energies (41 atoms, 12 k-points, bands at 1 k-point, spin-polarised): 18 min on 16 vCPUs (AMD EPYC)."]}}